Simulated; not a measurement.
{"formula": "LaYO3", "space_group": "Pnma", "property": "Seebeck coefficient against doping and temperature", "of": {"carriers": "holes"}, "method": {"name": "Boltzmann equation at a constant relaxation time, on r²SCAN's bands with spin–orbit coupling", "program": "The DFT code and BoltzTraP2 26.3.1", "known_error": "In our only tests with gaps over 1 eV in r²SCAN, on three oxides and TiCoSb, whose gaps reach 2.2 eV, it fell short of all 14 measured coefficients, typically by a third. Our checks add no k-points between the lines that a note describes, so a value can occasionally be off by several times what they show, above all where many bands cross near an edge, as in a supercell."}, "notes": ["Each mass is that of one parabolic band with as many holes and the same conductivity or Seebeck coefficient.", "The values without an axis are for grains of all orientations side by side.", "While one sign of carrier conducts, the coefficient depends on how the relaxation time changes with energy, and not on its length. The second set of values has scattering in proportion to the density of states, which in doped crystals missed measurements by more, nearly always falling short, and sometimes had the wrong sign.", "Doping only moves the Fermi level in the static crystal's bands, which is crude at 10²¹ per cm³. Phonon drag and polarons are left out, and whether the crystal can be so doped or so heated isn't calculated.", "The remaining notes are on the crystal's structure and ground state.", "The gap in r²SCAN is typically 20 to 30% too narrow, by our tests."], "caution": "Some of these results are doubtful; see the notes after them.", "structure": {"cell": {"a": 6.089, "b": 8.526, "c": 5.885}, "sites": [["La", "4c", 0.0489, 0.25, 0.4844], ["Y", "4a", 0, 0, 0], ["O", "4c", 0.4405, 0.25, 0.6296], ["O", "8d", 0.1938, 0.569, 0.692]], "relaxed_in": "r²SCAN", "starting_structure": "a calculated one from the Materials Project"}, "values": {"net_doping_per_cm3": [1e+18, 1e+19, 1e+20, 1e+21], "seebeck_coefficient_microvolt_per_K": {"300 K": [749, 550, 353, 161], "600 K": [813, 614, 416, 219], "900 K": [851, 653, 454, 257]}, "seebeck_coefficient_with_scattering_by_density_of_states_microvolt_per_K": {"300 K": [703, 505, 309, 126], "600 K": [781, 582, 384, 189], "900 K": [822, 624, 426, 228]}, "seebeck_coefficient_by_axis_microvolt_per_K": {"a": {"300 K": [749, 550, 353, 163], "600 K": [815, 616, 418, 221], "900 K": [853, 654, 456, 258]}, "b": {"300 K": [763, 565, 367, 170], "600 K": [820, 622, 424, 226], "900 K": [857, 659, 461, 263]}, "c": {"300 K": [738, 540, 342, 151], "600 K": [804, 605, 407, 210], "900 K": [844, 645, 447, 250]}}, "conductivity_over_relaxation_time_1e18_per_ohm_m_s": {"300 K": [0.0088, 0.088, 0.87, 7.8], "600 K": [0.006, 0.06, 0.59, 5.5], "900 K": [0.0044, 0.044, 0.43, 4.1]}, "conductivity_over_relaxation_time_by_axis_1e18_per_ohm_m_s": {"a": {"300 K": [0.0086, 0.085, 0.84, 7.6], "600 K": [0.0059, 0.059, 0.58, 5.4], "900 K": [0.0043, 0.043, 0.43, 4.1]}, "b": {"300 K": [0.0077, 0.077, 0.77, 7.3], "600 K": [0.0057, 0.057, 0.56, 5.3], "900 K": [0.0043, 0.043, 0.43, 4.1]}, "c": {"300 K": [0.01, 0.1, 1.0, 8.6], "600 K": [0.0064, 0.064, 0.63, 5.8], "900 K": [0.0045, 0.045, 0.45, 4.2]}}, "fermi_level_below_the_valence_band_top_eV": {"300 K": [-0.17, -0.11, -0.05, 0.02], "600 K": [-0.39, -0.27, -0.15, -0.03], "900 K": [-0.64, -0.46, -0.28, -0.09]}, "conductivity_mass_in_electron_masses": {"300 K": [3.2, 3.2, 3.2, 3.6], "600 K": [4.7, 4.7, 4.8, 5.1], "900 K": [6.5, 6.5, 6.5, 6.9]}, "seebeck_mass_in_electron_masses": {"300 K": [7.2, 7.2, 7.2, 6.8], "600 K": [5.9, 5.9, 5.9, 5.6], "900 K": [5.3, 5.3, 5.3, 5.2]}, "highest_power_factor_over_relaxation_time_1e10_W_per_m_K2_s": {"300 K": 20, "600 K": 26, "900 K": 27}, "doping_at_that_power_factor_per_cm3": {"300 K": 8e+20, "600 K": 1e+21, "900 K": 1e+21}, "seebeck_coefficient_at_that_power_factor_microvolt_per_K": {"300 K": 179, "600 K": 219, "900 K": 257}, "gap_of_these_bands_eV": 4.97}, "ground_state": {"method": "r²SCAN", "program": "dft", "energy_above_hull_meV_per_atom": 16, "magnetic_order": "none"}, "notes_on_the_results": {"notes": ["The bands have a gap of 4.97 eV, against a gap of 4.97 eV without spin–orbit coupling. r²SCAN puts empty f bands too low and filled ones too high, so these results would be unreliable if the narrow f bands of La lay near a band edge, which this calculation doesn't tell.", "Within 0.3 eV of their top, the valence bands have maxima at a point near k = (0.12, 0, 0.3) (2 valleys), at a point near k = (0.37, 0.25, 0) (4 valleys, 0.01 eV lower), at a point near k = (0.5, 0.23, 0) (2 valleys, 0.05 eV lower), at Γ (one valley, 0.06 eV lower) and further off at other points. Here k is in the reciprocal axes of the conventional cell. Valleys with a barrier of under 15 meV between them count as one. Where two bands cross, the interpolation can make the crossing look like a valley.", "The sums count the calculated bands' states within 1.2 eV of the band edges, with BoltzTraP2's limit on the Fermi function's argument (fd._FD_XMAX) set to 60. For the second set, our script finds the mean squared velocity at each energy in bins of 0.005 meV, on up to eight randomly shifted k-meshes.", "BoltzTraP2 interpolated the bands from 367 k-points that symmetry leaves distinct, and misses further points near the edges by about 2 meV. The crystal's lattice planes lie up to 8.5 Å apart, so each k-point near a band edge was put on a line of 16 across the zone, at right angles to those planes. As a check, the sums were repeated with lines of half as many, and with a Fourier series that is smoother from one line to the next, each time with other random shifts. That changes the given tables of Seebeck coefficients and conductivities by 4% or less, with a coefficient's size taken as at least 86 μV/K and at most 500.", "The highest power factor is sought among the dopings of 10¹⁷ to 10²¹ per cm³ that give the coefficient the carriers' own sign, and leave the Fermi level within 0.5 eV of the gap. At 600 and 900 K it is still rising at one of those limits."]}, "run_times": {"this_property": ["r²SCAN+SOC single point with band energies, 5 runs (20 atoms, 36 k-points): from 27 s (bands at 5 k-points) to 12 min (bands at 119 k-points) on 16 vCPUs, summing to 31 min.", "BoltzTraP2, band interpolation and Boltzmann transport, 3 runs (20 atoms, 31 bands): from 46 s (205 irreducible k-points) to 56 s (367 irreducible k-points) on 4 vCPUs (AMD EPYC), summing to 2.6 min.", "BoltzTraP2, band interpolation and search for valleys (20 atoms, 31 bands, 134 irreducible k-points): 4 s on 4 vCPUs (AMD EPYC).", "Together these used 8.3 vCPU-hours."]}}